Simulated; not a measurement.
{"formula": "C12H20Cl8N2Ni3O2", "space_group": "P-1", "property": "relaxed structure and formation energy", "method": {"name": "r²SCAN+rVV10", "program": "dft", "known_error": "On molecular and organic crystals with hydrogen in our tests, none with a Hubbard U, it put 14 formation energies 0.1 eV per atom below their measured enthalpies, and made volumes 5% too small, on average. Its competing phases and elements may have used one too. Put on one zero, their energies agreed within 0.13 meV per atom in nine of ten, but about one magnetic run in fifty ended in another state."}, "notes": ["DFT took every step of the relaxation. No distortion of lower symmetry was looked for, except any that an order of spins or orbitals brings, so the crystal may be unstable against one.", "The hull is built from a list of measured and predicted phases of these elements, in the same method. Most of those were relaxed by a learned potential and then loosely by DFT, which in a few left the potential's cell as it was.", "In our tests the cohesive energies of 22 transition metals missed by 0.4 eV per atom on average, and a compound carries its elements' errors in proportion.", "The formation energy leaves out zero-point energy, which matters with so much hydrogen, and in our tests those of compounds rich in N–H bonds lay 0.06 to 0.19 eV per atom below their measured enthalpies.", "An organic compound can lie far above the hull and still keep, since its bonds change only over high barriers.", "The groups are judged by their atoms' distances, and leave out bonds to metals.", "A label such as H1 counts that element's sites, in the structure's order.", "Our list of phases has no other structure of this formula, so none was compared.", "Its gap is called direct or indirect in the zone of the magnetic cell, which is twice as large as the crystal's primitive cell and folds its bands.", "Without a U, the gap in r²SCAN+rVV10 of a compound with moments on an open d shell can be several times too narrow.", "r²SCAN+rVV10 can choose the wrong magnetic order, or give one to a crystal that really has none."], "structure": {"cell": {"a": 7.533, "b": 8.318, "c": 9.391, "alpha": 85.69, "beta": 83.35, "gamma": 69.54}, "sites": [["N", "2i", 0.0603, 0.2892, 0.3056], ["H", "2i", 0.0513, 0.288, 0.1972], ["H", "2i", 0.0882, 0.2765, 0.7064], ["H", "2i", 0.2207, 0.6639, 0.3888], ["H", "2i", 0.2293, 0.6565, 0.6603], ["H", "2i", 0.2663, 0.3522, 0.9691], ["H", "2i", 0.3503, 0.2294, 0.2713], ["H", "2i", 0.353, 0.1543, 0.9559], ["H", "2i", 0.4635, 0.121, 0.6389], ["H", "2i", 0.4436, 0.3341, 0.5945], ["H", "2i", 0.4473, 0.8249, 0.5348], ["Ni", "1a", 0, 0, 0], ["Ni", "2i", 0.3804, 0.7162, 1.0028], ["C", "2i", 0.0819, 0.2805, 0.5913], ["C", "2i", 0.0929, 0.686, 0.4614], ["C", "2i", 0.1011, 0.6816, 0.6077], ["C", "2i", 0.2314, 0.2541, 0.3529], ["C", "2i", 0.2484, 0.2506, 0.4984], ["C", "2i", 0.438, 0.2176, 0.5511], ["O", "2i", 0.3611, 0.2499, 0.0057], ["Cl", "2i", 0.0712, 0.6878, 0.0058], ["Cl", "2i", 0.2263, 0.9282, 0.1737], ["Cl", "2i", 0.2743, 0.9505, 0.8292], ["Cl", "2i", 0.485, 0.4907, 0.1775]], "relaxed_in": "r²SCAN+rVV10", "before_relaxation": {"source": "a measured one from the Crystallography Open Database", "space_group": "P-1", "cell": {"a": 7.648, "b": 8.498, "c": 9.55, "alpha": 85.15, "beta": 83.71, "gamma": 69.08}, "sites": [["N", "2i", 0.0449, 0.291, 0.3099], ["H", "2i", 0.0373, 0.2961, 0.2099], ["H", "2i", 0.076, 0.2662, 0.6882], ["H", "2i", 0.2104, 0.69, 0.3999], ["H", "2i", 0.2277, 0.6768, 0.6439], ["H", "2i", 0.265, 0.342, 0.98], ["H", "2i", 0.3175, 0.2586, 0.291], ["H", "2i", 0.355, 0.1451, 0.998], ["H", "2i", 0.4003, 0.2326, 0.6538], ["H", "2i", 0.453, 0.3284, 0.5176], ["H", "2i", 0.4951, 0.8677, 0.4794], ["Ni", "1a", 0, 0, 0], ["Ni", "2i", 0.38, 0.7149, 0.9978], ["C", "2i", 0.0683, 0.274, 0.5881], ["C", "2i", 0.1007, 0.7013, 0.4634], ["C", "2i", 0.1112, 0.6934, 0.6055], ["C", "2i", 0.2102, 0.2687, 0.3568], ["C", "2i", 0.2276, 0.2602, 0.499], ["C", "2i", 0.4132, 0.2362, 0.5526], ["O", "2i", 0.365, 0.25, 0.0168], ["Cl", "2i", 0.0666, 0.6929, 0.0118], ["Cl", "2i", 0.2371, 0.932, 0.164], ["Cl", "2i", 0.2645, 0.9405, 0.8238], ["Cl", "2i", 0.4929, 0.4958, 0.1741]]}}, "values": {"formation_energy_eV_per_atom": -0.483, "energy_above_hull_meV_per_atom": 107, "cohesive_energy_eV_per_atom": 4.31, "band_gap_eV": 2.45, "gap_is_direct": true, "least_direct_gap_eV": 2.45, "density_g_per_cm3": 2.08, "volume_Å3_per_atom": 11.64, "magnetic_order": "antiferromagnetic", "kind_of_order_is_decided_in_this_method": true, "net_moment_μB_per_formula_unit": 0.0, "covalent_groups_of_non_metals_per_formula_unit": {"C6H8N": 2, "H2O": 2}, "dimensions_of_bonding": 1, "is_polar": false, "nearest_neighbours_Å": {"H–O": 0.97, "N–H": 1.03, "H–C": 1.08, "C–C": 1.38, "Ni–O": 2.05, "H–Cl": 2.18, "Ni–Cl": 2.37}, "neighbours": {"N": "1 H at 1.03 Å and 2 C at 1.34 Å (C–N–C 124°)", "H1": "1 N at 1.03 Å, facing 1 Cl at 2.18 Å (N–H···Cl 160°)", "H2, H3, H4, H6, H8, H9 and H10": "1 C at 1.08 to 1.09 Å", "H5": "1 O at 0.97 Å, facing 1 Cl at 2.66 Å (O–H···Cl 110°)", "H7": "1 O at 0.98 Å, facing 1 Cl at 2.41 Å (O–H···Cl 170°)", "Ni1": "6 Cl (2 at 2.39, 2 at 2.40 and 2 at 2.46 Å) [NiCl₆ octahedron, angles 83 to 97°]", "Ni2": "1 O at 2.05 Å and 5 Cl at 2.37 to 2.42 Å [NiOCl₅ octahedron, angles 84 to 95°]", "C1 and C2": "1 H at 1.08 Å and 2 C at 1.38 to 1.40 Å (C–C–C 119 to 121°)", "C3 and C4": "1 H at 1.08 Å, 1 N at 1.34 Å and 1 C at 1.38 Å (N–C–C 119 to 120°)", "C5": "3 C (1 at 1.38, 1 at 1.40 and 1 at 1.49 Å)", "C6": "3 H at 1.09 Å and 1 C at 1.49 Å", "O": "2 H at 0.97 and 0.98 Å (106° apart) and 1 Ni at 2.05 Å", "Cl1": "1 H at 2.18 Å (bonded to another atom) and 2 Ni at 2.42 and 2.46 Å (Ni–Cl–Ni 76°)", "Cl2, Cl3 and Cl4": "2 Ni at 2.37 to 2.41 Å (77 to 92° apart)"}, "shortest_distances_of_other_pairs_Å": {"Ni–Ni": 3.01}, "lowest_mixture_of_other_formulas": [{"formula": "NH4Cl", "space_group": "P-43m", "share_of_atoms": 0.255, "formation_energy_eV_per_atom": -0.706, "structure_is_from": "the Materials Project"}, {"formula": "CH4", "space_group": "I-43m", "share_of_atoms": 0.213, "formation_energy_eV_per_atom": -0.258, "structure_is_from": "the Materials Project"}, {"formula": "C", "share_of_atoms": 0.213}, {"formula": "NiCl2", "space_group": "R-3m", "share_of_atoms": 0.16, "formation_energy_eV_per_atom": -1.129, "structure_is_from": "the Materials Project"}, {"formula": "NiCl2·4H2O", "space_group": "P2_1/c", "share_of_atoms": 0.16, "formation_energy_eV_per_atom": -1.095, "structure_is_from": "the Materials Project"}], "energy_above_that_mixture_meV_per_atom": 107}, "measured": ["The calculation began from the structure of COD 2001664 (Bond and Willett, Acta Crystallographica C, 1993, doi:10.1107/S0108270192009600).", "Measured: volume 12.25 Å³/atom (diffraction)."], "notes_on_the_results": {"notes": ["Through its 6 Cl, Ni1 shares faces with 2 Ni. Through its 1 O and 5 Cl, Ni2 shares a face with 1 Ni, and an edge with 1 Ni. That count leaves out N and C.", "The strongest bonds, judged by their lengths, form chains and separate C₆H₈N groups, and the shortest contact between those is H–Cl at 2.18 Å. Between atoms other than H it is N–Cl at 3.11 Å.", "Started from a learned potential's guess instead, DFT ends with 18 of the 47 atoms over 0.15 Å from the places that are given, by up to 0.86 Å for H. That is 9 meV higher for all 47 atoms together.", "The formation energy is relative to N₂ molecules, H₂ molecules, ferromagnetic fcc Ni, graphite, O₂ molecules and Cl₂ molecules."]}, "run_times": {"relaxation_and_ground_state": ["The learned potential PET-OMat, first guess at the structure, which DFT may not use (47 atoms): 15 s on 4 vCPUs (Intel Xeon).", "r²SCAN+rVV10 single point, 50 runs: from 8 s (47 atoms, 24 k-points, spin-polarised, light settings) to 38 s (94 atoms, 12 k-points, spin-polarised, light settings) on 16 vCPUs, summing to 15 min.", "r²SCAN+rVV10 relaxation, 11 runs (spin-polarised): from 34 s (47 atoms, 12 k-points, 12 steps) to 2.0 min (94 atoms, 40 k-points, 2 steps) on 16 vCPUs (AMD EPYC), summing to 12 min.", "r²SCAN+rVV10 single point with band energies, 2 runs (94 atoms, 40 k-points, spin-polarised): 2.0 min (bands at 67 k-points) and 3.0 min (bands at 74 k-points) on 16 vCPUs (AMD EPYC).", "Together these used 8.4 vCPU-hours."]}}